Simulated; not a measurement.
{"reaction": "[MoOCl(OH)₂(H₂O)₂] + Cl⁻ + H⁺ ⇌ [MoOCl₂(OH)(H₂O)₂] + H₂O", "what": "Exchange of hydroxide, oxide or water for Cl⁻, and a proton, to give Mo(V) with 2 × chloride, at a net charge of 0", "ligand": {"name": "chloride", "as_a_neutral_molecule": "HCl", "SMILES_without_its_movable_protons,_and_with_its_donors_numbered": "[Cl-:1]"}, "about": "An equilibrium in water at 25 °C and infinite dilution, of the sort that decides what wet etches, cleans and polishes dissolve and keep in solution. A complex here has one central atom, and is given in its lowest form found, with whatever number of bound waters that has. Ions and ligands are crossed to fill series, so many of these species would really precipitate, polymerise or react further, or form too slowly to be seen, and none of that is considered.", "series": ["Exchange of hydroxide, oxide or water for Cl⁻, and a proton, to give M(V) with 2 × chloride, at a net charge of 0", "Exchange of hydroxide, oxide or water for L, with a charge of −1, and a proton, to give Mo(V) with 2 × L, at a net charge of 0", "Exchange of hydroxide, oxide or water for Cl⁻, and a proton, to give Mo(V) with n × chloride, at a net charge of 0", "Exchange of hydroxide, oxide or water for Cl⁻, and a proton, to give Mo(V) with 2 × chloride, at a net charge of q"], "method": {"solvent": "There are two models of the water, both inside a continuum. The fuller one gives each solute 12 explicit outer waters, beyond any that are bound to its centre. The other has no outer waters. The continuum has no hydrogen bonds, and hydrates small or highly charged ions too weakly, so without outer waters a reaction that neutralises charge is often too favourable by many powers of ten.", "structures": "The learned potential OrbMol-v2, with a cheap continuum and corrections from DFT, searched the number of bound waters, the donors, the protons' places, the shape and the conformation. The lowest forms were then relaxed in B3LYP-D4 by PySCF, in C-PCM water with SMD's radii, with def2-SVP on H to F, def2-TZVP on heavier atoms (less the main groups' f functions), and diffuse functions on N, chalcogens and halogens. They were ranked by their free energy in ωB97M-V, the main method, less 8 kJ/mol for each bound water, which is our estimate of its gain from outer waters. The lowest was given outer waters, as were any close second and any likely form with one or two more bound waters, which may last only among outer ones. The lowest of those was then taken, by that method and the potential's vibrations, or by DFT's own where those were in doubt. It's used in every method. The model with no outer waters uses the form from which that cluster was begun, which needn't be its own lowest. Except under its clusters, a species is described below as it is with no outer waters.", "outer_waters": "The learned potential searched about 250 arrangements of the outer waters on that form, and B3LYP-D4 relaxed the whole of the likeliest cluster in which the solute keeps its protons and ligands. Its vibrations are from one-sided differences of DFT's forces, less the potential's estimate of their anharmonic error. A solute X has the chemical potential of X(H₂O)₁₂, less that of (H₂O)₁₂ at a twelfth of the liquid's concentration. One minimum so stands for the liquid's many arrangements. Bound waters may come off as it relaxes, which leaves more than 12 outer ones, and those further ones are subtracted at water's own chemical potential. The solute's conformation isn't searched again among the waters, so it may keep an inner hydrogen bond that they would really open. A free ligand, or an ion with only water's ligands, usually has the mean of two or three independent searches. Any CCSD(T) value with outer waters is ωB97M-V's, plus what CCSD(T) changes in the reaction without them, in which each proton is for this counted as H₃O⁺ less H₂O. There is none if a species has another form among the waters.", "free_energies": "All methods share the terms for nuclear motion: a rigid rotor with B3LYP-D4's unscaled harmonic vibrations, from differences of its forces, with Grimme's free-rotor entropy for modes under about 100 cm⁻¹. Small imaginary wavenumbers, which waters' nearly free turns often give, count as real. The terms include the spin's multiplicity and the symmetry number, which for a complex and its clusters is that of its donors on the nearest ideal polyhedron, halved if it's chiral and its ligand isn't. A linear complex has the whole molecule's, if that is larger. Other forms, conformers and orbital degeneracy aren't counted. Solutes are at 1 mol/L, and water is the pure liquid.", "stand_ins": "So it searched again, with a closed-shell element standing in for the centre, for the outer waters of [MoOCl(OH)₂(H₂O)₂], and for the outer waters of [MoOCl₂(OH)(H₂O)₂]. DFT relaxed both results with the real element, and the second was taken if it was clearly lower or a new form.", "energies": "Final energies are single points by PySCF, in the def2-TZVPD basis with density fitting, in SMD's continuum of water at 25 °C, with SMD18's radii for Br and I and at least 2 Å for each metal. Elements past Kr have def2's scalar-relativistic core potentials, and there is no other relativity, no spin–orbit coupling and no counterpoise correction. The second continuum is C-PCM, with 1.2 times the van der Waals radii (1.32 Å for H, and at least 2.4 Å for metals) and no surface tensions. The values in a vacuum are on the same structures. There most ions with two or more negative charges don't bind their last electrons, which only the basis holds in. Open shells are unrestricted. Several fillings of the centre's open shell were tried where its levels lie close.", "water": "With outer waters, a water molecule's chemical potential is the step from (H₂O)₁₂ to (H₂O)₁₃, by the means of about 16 searches of each. Without them, it's that of one molecule in the continuum, at 55.34 mol/L.", "protons": "With outer waters, the proton's chemical potential is calculated, as the step from (H₂O)₁₂ to H⁺(H₂O)₁₂. Without them it isn't calculated: its hydration free energy is −1112.5 kJ/mol, which Tissandier and colleagues derived from measurements (as given by Kelly, Cramer and Truhlar, J. Phys. Chem. B 111, 408).", "properties": "Charges, spins and Wiberg's bond orders are of ωB97M-V's orbitals in SMD, in intrinsic atomic orbitals that are built on the free atoms' Hartree–Fock orbitals. The frontier levels are that calculation's too, where the lowest empty one is often a diffuse state, and the dipole is about the centre of mass.", "tests": "Of 464 species that were searched again with twice the starts, 13 came out over 14 kJ/mol lower with outer waters, which is 2.5 powers of ten in a constant, and 13 as much higher. The largest fall was 25 kJ/mol. Of 925 searches of outer waters on ions that had several, 1 ended over 25 kJ/mol above their middle one, or the lower of two. Such a stray is left out, but wouldn't be noticed in a complex with a ligand, which nearly always has only one. In 189 reactions with no outer waters, ωB97M-V/def2-QZVPPD was 2.9 kJ/mol from the main method on average (4.2% of their free energies' mean size). In 189 reactions with no outer waters, ωB97M-V by Psi4 was 0.9 kJ/mol from the main method on average (1.3% of their free energies' mean size).", "runs": "The runs below include those on rival forms, whose warnings needn't apply to the forms that are used."}, "results": [{"model": "with 12 outer waters", "equation": "[MoOCl(OH)₂(H₂O)₂] + Cl⁻ + H⁺ ⇌ [MoOCl₂(OH)(H₂O)₂] + H₂O", "known_error": "We found too few measured constants of this sort to check it. As a rough guide, this is the check of our binding constants. Against 553 binding constants that were measured, or follow from measured constants, ωB97M-V's values with 12 outer waters were 2.5 powers of ten off on average (50% of their mean size), with a mean error of +1.8.", "scatter": "Independent searches of one solute's outer waters scatter by about 6 kJ/mol, which here is a standard deviation of about 1.5 in the value.", "log₁₀ K of exchange": {"ωB97M-V": -0.5, "PBE0-D3(BJ)": -0.5, "r²SCAN-D4": -2.0}, "agreement": "The 3 methods agree in sign, and span 1.5. They share the structures and the model of the water, whose errors aren't in that spread."}, {"model": "with no outer waters", "equation": "[MoOCl(OH)₂(H₂O)₂] + Cl⁻ + H⁺ ⇌ [MoOCl₂(OH)(H₂O)₂] + H₂O", "known_error": "We found too few measured constants of this sort to check it. As a rough guide, this is the check of our binding constants. Against 553 binding constants that were measured, or follow from measured constants, ωB97M-V's values with no outer waters were 9.3 powers of ten off on average (185% of their mean size), with a mean error of +9.3.", "log₁₀ K of exchange": {"ωB97M-V": 4.7, "PBE0-D3(BJ)": 7.9, "r²SCAN-D4": 6.3, "LC-ωPBE-D3(BJ)": 7.9}, "agreement": "The 4 methods agree in sign, and span 3.2, or 68% of ωB97M-V's value. They share the structures and the model of the water, whose errors aren't in that spread.", "in_another_continuum": {"ωB97M-V in C-PCM": 0.8}}], "free_energy's_parts_kJ_per_mol": {"ωB97M-V energy in a vacuum": -1432.6, "ωB97M-V SMD solvation": 246.1, "the protons' cited hydration": 1112.5, "B3LYP-D4 nuclear motion, with spin and symmetry": 47.3, "total with no outer waters": -26.7, "ωB97M-V change to the model with outer waters": 29.5, "total with 12 outer waters": 2.8}, "species": [{"species": "[MoOCl(OH)₂(H₂O)₂]", "spin": "doublet", "spins_tried": ["doublet"], "ωB97M-V_⟨S²⟩": 0.756, "coordination_number": 6, "shape": "distorted octahedral", "opposite_each_other": ["Cl and OH", "H₂O and O", "H₂O and OH"], "bonds_to_the_centre": [{"donor": "Cl", "B3LYP-D4_lengths_Å": [2.431], "ωB97M-V_bond_orders": [0.56]}, {"donor": "O", "B3LYP-D4_lengths_Å": [1.683], "ωB97M-V_bond_orders": [1.89]}, {"donor": "OH", "B3LYP-D4_lengths_Å": [1.929, 1.937], "ωB97M-V_bond_orders": [0.78, 0.73]}, {"donor": "H₂O", "B3LYP-D4_lengths_Å": [2.206, 2.406], "ωB97M-V_bond_orders": [0.28, 0.17]}], "ωB97M-V_charges_e": {"Mo": 1.71, "Cl": -0.57, "H₂O, on average": 0.15, "OH, on average": -0.44, "O": -0.55}, "ωB97M-V_spin_on_the_centre": 0.98, "most_positive_proton": {"on": "O", "ωB97M-V_charge_e": 0.445, "B3LYP-D4_bond_length_Å": 0.974}, "ωB97M-V_levels_eV": {"highest filled": -9.104, "lowest empty": -0.309}, "ωB97M-V_dipole_D": 10.57, "ωB97M-V_SMD_solvation_energy_kJ_per_mol": -132.1, "B3LYP-D4_zero_point_energy_kJ_per_mol": 207.9, "symmetry_number": 0.5, "searched": {"relaxations by the learned potential": 132, "constitutions ranked by DFT": 7, "forms that DFT began to relax": 7}, "other_forms": [{"form": "[MoOCl(OH)₂(H₂O)]", "spin": "doublet", "shape": "square pyramidal", "donors": {"Cl": 1, "O": 1, "OH": 2, "H₂O": 1}, "free_energy_above_it_with_no_outer_waters_kJ_per_mol": {"ωB97M-V": 4.4, "PBE0-D3(BJ)": -1.5, "r²SCAN-D4": 4.1, "LC-ωPBE-D3(BJ)": 1.5}}], "its_clusters_with_outer_waters": [{"hydrogen_bonds_given_to_the_outer_waters": 5, "hydrogen_bonds_taken_from_them": 5, "ωB97M-V_charge_on_them_e": 0.17, "B3LYP-D4_bonds_to_the_centre_Å": {"Cl": [2.467], "O": [1.687], "OH": [1.938, 1.958], "H₂O": [2.147, 2.332]}, "ωB97M-V_chemical_potential_less_that_with_no_outer_waters_kJ_per_mol": -5.0}]}, {"species": "Cl⁻", "spin": "singlet", "ωB97M-V_most_negative_donor's_charge_e": -1.0, "ωB97M-V_levels_eV": {"highest filled": -8.9, "lowest empty": 2.17}, "ωB97M-V_dipole_D": 0.0, "ωB97M-V_SMD_solvation_energy_kJ_per_mol": -269.7, "B3LYP-D4_zero_point_energy_kJ_per_mol": 0.0, "symmetry_number": 1, "its_clusters_with_outer_waters": [{"hydrogen_bonds_given_to_the_outer_waters": 0, "hydrogen_bonds_taken_from_them": 4, "ωB97M-V_charge_on_them_e": -0.25, "ωB97M-V_chemical_potential_less_that_with_no_outer_waters_kJ_per_mol": -32.2}, {"hydrogen_bonds_given_to_the_outer_waters": 0, "hydrogen_bonds_taken_from_them": 4, "ωB97M-V_charge_on_them_e": -0.27, "ωB97M-V_chemical_potential_less_that_with_no_outer_waters_kJ_per_mol": -30.5}, {"hydrogen_bonds_given_to_the_outer_waters": 0, "hydrogen_bonds_taken_from_them": 4, "ωB97M-V_charge_on_them_e": -0.26, "ωB97M-V_chemical_potential_less_that_with_no_outer_waters_kJ_per_mol": -31.9}]}, {"species": "[MoOCl₂(OH)(H₂O)₂]", "spin": "doublet", "spins_tried": ["doublet"], "ωB97M-V_⟨S²⟩": 0.758, "coordination_number": 6, "shape": "distorted octahedral", "opposite_each_other": ["Cl and H₂O", "Cl and OH", "H₂O and O"], "bonds_to_the_centre": [{"donor": "Cl", "B3LYP-D4_lengths_Å": [2.358, 2.42], "ωB97M-V_bond_orders": [0.7, 0.59]}, {"donor": "O", "B3LYP-D4_lengths_Å": [1.672], "ωB97M-V_bond_orders": [1.98]}, {"donor": "OH", "B3LYP-D4_lengths_Å": [1.931], "ωB97M-V_bond_orders": [0.76]}, {"donor": "H₂O", "B3LYP-D4_lengths_Å": [2.172, 2.379], "ωB97M-V_bond_orders": [0.3, 0.18]}], "ωB97M-V_charges_e": {"Mo": 1.6, "Cl, on average": -0.51, "O": -0.47, "H₂O, on average": 0.16, "OH": -0.42}, "ωB97M-V_spin_on_the_centre": 0.98, "most_positive_proton": {"on": "O", "ωB97M-V_charge_e": 0.449, "B3LYP-D4_bond_length_Å": 0.974}, "ωB97M-V_levels_eV": {"highest filled": -9.289, "lowest empty": -0.82}, "ωB97M-V_dipole_D": 12.56, "ωB97M-V_SMD_solvation_energy_kJ_per_mol": -124.8, "B3LYP-D4_zero_point_energy_kJ_per_mol": 178.0, "symmetry_number": 0.5, "searched": {"relaxations by the learned potential": 132, "constitutions ranked by DFT": 9, "forms that DFT began to relax": 7}, "other_forms": [{"form": "[MoOCl₂(OH)(H₂O)]", "spin": "doublet", "shape": "trigonal bipyramidal", "donors": {"Cl": 2, "O": 1, "OH": 1, "H₂O": 1}, "free_energy_above_it_with_no_outer_waters_kJ_per_mol": {"ωB97M-V": 3.8, "PBE0-D3(BJ)": -2.6, "r²SCAN-D4": 2.9, "LC-ωPBE-D3(BJ)": 1.4}}], "B3LYP-D4_harmonic_wavenumbers_cm⁻¹": "99 124 130 147 155 164 173 192 203 234 240 253 273 299 334 353 362 467 559 596 704 740 1001 1566 1581 3707 3746 3756 3781 3828", "B3LYP-D4_atoms_Å": "Mo 0.000 0.000 0.000; Cl -2.032 0.000 -1.314; Cl -1.042 1.015 1.855; O 0.728 1.335 -0.695; O -1.085 -1.997 0.702; O 0.806 -1.413 -1.440; O 1.339 -0.789 1.145; H 1.292 -0.618 2.100; H 1.378 -2.112 -1.075; H 0.204 -1.845 -2.072; H -1.750 -2.406 0.124; H -0.494 -2.713 0.986", "its_clusters_with_outer_waters": [{"hydrogen_bonds_given_to_the_outer_waters": 5, "hydrogen_bonds_taken_from_them": 4, "ωB97M-V_charge_on_them_e": 0.24, "B3LYP-D4_bonds_to_the_centre_Å": {"Cl": [2.39, 2.458], "O": [1.673], "OH": [1.946], "H₂O": [2.106, 2.347]}, "ωB97M-V_chemical_potential_less_that_with_no_outer_waters_kJ_per_mol": -9.1}], "the_first_cluster's_B3LYP-D4_atoms_Å": "Mo 0.000 0.000 0.000; Cl -0.600 0.840 -2.231; Cl -0.930 1.947 1.027; O 1.601 0.479 -0.076; O -2.230 -0.715 -0.155; O 0.330 -1.865 -0.920; O -0.105 -0.957 1.691; H -0.551 -0.565 2.495; H 0.819 -2.589 -0.412; H -0.481 -2.305 -1.340; H -2.336 -1.494 -0.747; H -2.735 -0.931 0.669; O -3.482 1.236 3.097; H -2.972 1.690 2.406; H -3.751 0.389 2.671; O -1.594 -1.536 -4.288; H -2.394 -1.224 -4.738; H -1.277 -0.762 -3.783; O 3.680 -3.178 1.626; H 3.269 -2.443 2.152; H 3.985 -3.822 2.283; O 2.390 -1.133 2.873; H 1.507 -1.087 2.433; H 2.191 -1.296 3.807; O -1.260 -0.240 4.016; H -2.018 0.354 3.819; H -1.678 -1.118 4.149; O -1.823 -5.509 -1.692; H -0.854 -5.695 -1.592; H -2.232 -5.842 -0.879; O -0.855 -3.536 1.825; H -0.613 -2.576 1.718; H -1.478 -3.715 1.103; O 0.880 -5.843 -1.518; H 1.180 -6.705 -1.195; H 1.172 -5.191 -0.834; O -2.504 -2.755 3.856; H -2.851 -3.425 4.463; H -1.905 -3.224 3.224; O 1.431 -3.893 0.312; H 2.278 -3.702 0.797; H 0.727 -3.960 0.996; O -3.834 -1.263 1.987; H -4.682 -1.644 1.711; H -3.476 -1.866 2.684; O -1.889 -2.815 -1.884; H -1.901 -2.534 -2.828; H -1.926 -3.806 -1.846"}], "run_times": ["a search by a learned potential (OrbMol-v2, with a cheap continuum), with single points and forces by B3LYP-D4 in C-PCM water in PySCF, 2 runs (13 to 15 atoms): 182 to 211 s each on 8 vCPUs (AMD EPYC, Intel Xeon).", "relaxation of the likeliest forms by B3LYP-D4 in C-PCM water, in PySCF, 2 runs (12 to 13 atoms): 345 to 377 s each on 8 vCPUs (AMD EPYC).", "a search by a learned potential (OrbMol-v2, with a cheap continuum), with single points by B3LYP-D4 in C-PCM water in PySCF (3 atoms): 18 s on 8 vCPUs (AMD EPYC).", "relaxation of the likeliest forms by B3LYP-D4 in C-PCM water, in PySCF (3 atoms): 17 s on 4 vCPUs (AMD EPYC).", "vibrations by B3LYP-D4 in C-PCM water, in PySCF (3 atoms): 5 s on 4 vCPUs (AMD EPYC).", "def2-TZVPD single points in PySCF, in four functionals in SMD water, and in ωB97M-V also in C-PCM and a vacuum, 10 runs (1 to 13 atoms): 9 to 352 s each on 4 vCPUs (AMD EPYC).", "vibrations by B3LYP-D4 in C-PCM water, in PySCF, 4 runs (9 to 13 atoms): 95 to 195 s each on 16 vCPUs (AMD EPYC, Intel Xeon).", "a search of outer waters by a learned potential (OrbMol-v2, with a cheap continuum), 5 runs (37 to 49 atoms): 419 to 1,220 s each on 32 vCPUs (AMD EPYC).", "relaxation with outer waters by B3LYP-D4 in C-PCM water, in PySCF, 7 runs (37 to 49 atoms): 310 to 1,683 s each on 16 vCPUs (AMD EPYC, Intel Xeon).", "a search of outer waters by a learned potential (OrbMol-v2, with a cheap continuum), with a closed-shell stand-in for the centre, 2 runs (48 to 49 atoms): 1,144 to 1,190 s each on 32 vCPUs (AMD EPYC).", "vibrations with outer waters by B3LYP-D4 in C-PCM water, in PySCF, 9 runs (37 to 49 atoms): 642 to 1,835 s each on 32 vCPUs (AMD EPYC, Intel Xeon).", "def2-TZVPD single points in PySCF, in three functionals in SMD water, 2 runs (48 to 49 atoms): 1,617 to 2,298 s each on 16 vCPUs (Intel Xeon).", "single point by B3LYP-D4 in C-PCM water, in PySCF (1 atoms): 11 s on 4 vCPUs (AMD EPYC).", "def2-TZVPD single points in PySCF, in three functionals in SMD water, 3 runs (37 atoms): 535 to 639 s each on 8 vCPUs (AMD EPYC, Intel Xeon)."]}